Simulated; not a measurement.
{"formula": "Rb3MgH5", "space_group": "I4/mcm", "property": "orbital make-up of the electronic states", "method": {"name": "r²SCAN, with Löwdin's projections of the states", "program": "our DFT code", "known_error": "In our tests on 61 crystals, our DFT code and VASP agreed within 0.05 eV on a centre and 1 point on a share nine times in ten, but another choice of orbitals often changes a share by 10 to 60% of itself, and typically moves a centre by 0.1 eV, or by 0.3 for an early metal's d and 0.7 for a metal's p."}, "notes": ["Our DFT code projects the states on free atoms' orbitals, made orthogonal by Löwdin's method, and our own script averages over energy, so counts and shares are approximate.", "A shell's centre is the mean energy of the middle 80% of its filled states, over all its element's atoms, and its marks are the means around their 10% and 90% points. Its count includes its share of the bonds, so a formally empty shell has one too.", "Energies are from the valence-band top, and states are counted down to −12 eV, or −17 for Rb 4p. A shell may have gaps between its marks, so its centre is a mean and needn't be a level. Weight in a distant band can pull a mark far out, and the centre too.", "The shares of the highest filled and the lowest empty state are means over any states that are degenerate with them. Those within 0.3 eV can differ, since a flatter band nearby can outweigh that state.", "These states are calculated without spin–orbit coupling, which would split Rb 4p.", "The remaining notes are on the crystal's structure and ground state.", "The gap in r²SCAN is typically 20 to 30% too narrow, by our tests."], "caution": "Some of these results are doubtful; see the notes after them.", "values": {"filled_shells": {"Rb 4p": {"electrons_per_atom": 6.0, "centre_eV": -10.82, "lower_mark_eV": -11.0, "upper_mark_eV": -10.6}, "H 1s": {"electrons_per_atom": 1.6, "centre_eV": -1.55, "lower_mark_eV": -3.2, "upper_mark_eV": -0.4}}, "shares_within_0.3_eV_of_the_valence_band_top_percent": {"H 1s": 86, "the rest": 14}, "shares_within_0.3_eV_of_the_conduction_band_bottom_percent": {"H 1s": 4, "the rest": 96}, "shares_of_the_highest_filled_state_percent": {"H 1s": 94, "the rest": 6}, "shares_of_the_lowest_empty_state_percent": {"H 1s": 1, "the rest": 99}}, "structure": {"cell": {"a": 7.886, "c": 12.295}, "sites": [["Rb", "4a", 0, 0, 0.25], ["Rb", "8h", 0.1795, 0.6795, 0], ["Mg", "4b", 0, 0.5, 0.25], ["H", "4c", 0, 0, 0], ["H", "16l", 0.1308, 0.6308, 0.3418]], "relaxed_in": "r²SCAN", "starting_structure": "a calculated one from the Materials Project"}, "ground_state": {"method": "r²SCAN", "program": "our DFT code", "energy_above_hull_meV_per_atom": 15, "magnetic_order": "none"}, "notes_on_the_results": {"notes": ["The highest energy at which Rb 4p holds most of the states is −10.48 eV, and the next band begins 6.40 eV above that.", "The rest of the states lies in shells that aren't named, such as most elements' outer s, or in no orbital, as between the atoms. At the conduction-band bottom it is so large that the named shells are a poor description. Most metals' empty p shells aren't projected on, so their neighbours' counts and shares take in part of that weight.", "The remaining notes are on the crystal's structure and ground state.", "The crystal's relaxation began in space group P4/ncc with 36 atoms in the primitive cell, and ended within 0.03 Å of the higher symmetry of space group I4/mcm."]}, "run_times": {"this_property": ["Our DFT code, r²SCAN single point with density of states (18 atoms, 4×4×4 k-mesh, 9×9×9 k-mesh for the density of states): 15 s on 16 vCPUs (AMD EPYC)."]}}